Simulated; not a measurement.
{"formula": "Cu4FeGe2S7", "space_group": "C2", "property": "core-level shift in X-ray photoemission", "of": {"line": "Cu 2p", "reference": "copper, in space group 225"}, "method": {"name": "r²SCAN without spin–orbit coupling, with a core electron taken out of one atom in a supercell of 56 atoms, and the valence electrons relaxed (ΔSCF). Our own script subtracts the reference crystal's result", "program": "VASP 6.6.1, with our DFT code and pydefect 0.10.1 for a charged supercell's images", "known_error": "Our only tests on magnets were ten lines of Fe, Co, Ni, NiO, Co₃Sn₂S₂, CuBi₂O₄ and VN (to which r²SCAN gives moments), of which divalent Cu's lay 1.5 eV below the measured one, and the others from 0.7 below to 0.4 above, while in ionic oxides without moments most lines were about 1 eV too high."}, "notes": ["The hole leaves the supercell charged. The screening part includes a correction of +0.18 eV for its periodic images, with the electrons' permittivity of 11.0 to 12.1 that our DFT code gives in PBEsol+U.", "Counted from the valence band's top, as the known error's measurements of such crystals are too, a shift tells as much of that top as of the atom's charge. Counted from the Fermi level, as most spectra are, the line would lie higher by up to that top's real distance from the conduction band. The top is r²SCAN's, whose error differs between kinds of state, so a small shift between two crystals with unlike tops may be the functional's.", "The sites of Cu are numbered as the structure lists them, and a value without a site is the mean over its atoms.", "A positive shift is a higher binding energy than the reference's. The initial-state part is from the level's depth in the ground state, and the screening part is positive where the hole is screened less well than in the reference. Satellites, vibrations and surfaces are left out.", "The level's depth is from the crystal's own cell, and the screening part from two runs of the supercell with the same settings, with the hole and without. There the hole's atom is a species of its own, and the others may have softer PAW files.", "The reference was calculated at its measured structure.", "The remaining notes are on the crystal's structure and ground state.", "r²SCAN can choose the wrong magnetic order, or give one to a crystal that really has none."], "caution": "The crystal's structure or ground state is in some doubt; see the notes after the results.", "structure": {"cell": {"a": 11.708, "b": 5.315, "c": 8.343, "beta": 98.55}, "sites": [["Cu", "4c", 0.1422, 0, 0.4335], ["Cu", "4c", 0.2118, 0.5029, 0.1429], ["Fe", "2a", 0, 0.0105, 0], ["Ge", "4c", 0.0754, 0.5195, 0.7167], ["S", "2b", 0, 0.2617, 0.5], ["S", "4c", 0.0705, 0.7556, 0.2168], ["S", "4c", 0.1445, 0.2593, 0.9229], ["S", "4c", 0.2171, 0.7508, 0.6444]], "relaxed_in": "r²SCAN", "starting_structure": "a calculated one from the Open Quantum Materials Database"}, "values": {"binding_energy_from_the_valence_band_top_eV": 932.29, "binding_energy_shift_eV": -0.41, "initial_state_part_eV": -1.15, "screening_part_eV": 0.74, "binding_energy_from_the_valence_band_top_by_site_eV": {"Cu1": 932.3, "Cu2": 932.28}, "binding_energy_shift_by_site_eV": {"Cu1": -0.4, "Cu2": -0.42}, "initial_state_part_by_site_eV": {"Cu1": -1.16, "Cu2": -1.13}, "screening_part_by_site_eV": {"Cu1": 0.76, "Cu2": 0.71}, "counted_from": "the valence band's top", "reference_counted_from": "the Fermi level"}, "ground_state": {"method": "r²SCAN", "program": "our DFT code", "energy_above_hull_meV_per_atom": 0, "magnetic_order": "antiferromagnetic"}, "notes_on_the_results": {"notes": ["The spins were started in the crystal's antiferromagnetic order. The reference, copper, is calculated with no moments allowed, so any shift includes what the moments themselves do.", "The remaining notes are on the crystal's structure and ground state.", "Without a U, the gap in r²SCAN of a compound with moments on an open d shell can be several times too narrow."]}, "run_times": {"this_property": ["Our DFT code, PBEsol+U DFPT permittivity and Born charges with their ground state (28 atoms, 72 k-points, 240-point k-mesh for the density and further k-points of its own for the field's response, spin-polarised): 10 min on 32 vCPUs (Intel Xeon).", "pydefect, image-charge correction: 2 s on 4 vCPUs (Intel Xeon).", "Its runs, timed or not, include those on its reference."]}}